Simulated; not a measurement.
{"formula": "RuPd4Pt15", "space_group": "P4/mmm", "property": "magnetic ground state among collinear orders", "method": {"name": "r²SCAN", "program": "dft", "known_error": "On metals with no moment on V to Ni or in an f shell in our tests, it told rightly whether a magnet has a net moment or is an antiferromagnet in 4 of 7, gave moments to 7 of 18 that have no magnetic order, and made weak magnets' moments several times too large. Its competing phases and elements may have used any of our builds. Put on one zero, their energies agreed within 0.13 meV per atom in nine of ten, but about one magnetic run in fifty ended in another state."}, "notes": ["The moments are spins alone, and a site's is that within a sphere whose radius is about 0.4 of its atom's shortest bond.", "A label such as Pt5 counts that element's sites, in the structure's order.", "The values with spin–orbit coupling rest on a further run, with no atom moved and the spins started along c. All the others leave it out.", "The magnetic orders were compared without spin–orbit coupling, which is strong on Ru, and can change which is lowest.", "r²SCAN can give a metal moments that are too large, or that the real one lacks, and can choose the wrong order."], "caution": "Some of these results are doubtful; see the notes after them.", "values": {"magnetic_order": "antiferromagnetic", "kind_of_order_is_decided_in_this_method": true, "net_moment_μB_per_formula_unit": 0.0, "site_moments_μB": {"Ru": [1.74, -1.74], "Pt5": [0.08, -0.08, 0.0], "Pt6": [0.03, -0.03, 0.0]}, "with_spin_orbit": {"sizes_of_spin_moments_μB": {"Ru": 1.51}}, "without_it_on_the_same_k_points": {"sizes_of_spin_moments_μB": {"Ru": 1.71}}, "list_of_orders": [{"order": "the ground state's order (spins opposed in half of the Ru–Ru pairs at 3.93 Å and all at 19.59 Å)", "energy_meV_per_magnetic_atom": -39}, {"order": "spins opposed in half of the Ru–Ru pairs at 3.93 Å and none at 19.59 Å", "energy_meV_per_magnetic_atom": -12.9}, {"order": "parallel spins", "energy_meV_per_magnetic_atom": 0}, {"order": "spins opposed in none of the Ru–Ru pairs at 3.93 Å and all at 19.59 Å", "energy_meV_per_magnetic_atom": 34}, {"order": "spins opposed in all of the Ru–Ru pairs at 3.93 Å and none at 19.59 Å (0.5 μB on Ru)", "energy_meV_per_magnetic_atom": 49}]}, "structure": {"cell": {"a": 3.925, "c": 19.652}, "sites": [["Ru", "1a", 0, 0, 0], ["Pd", "2g", 0, 0, 0.1986], ["Pd", "2g", 0, 0, 0.3999], ["Pt", "1c", 0.5, 0.5, 0], ["Pt", "2e", 0, 0.5, 0.5], ["Pt", "2h", 0.5, 0.5, 0.1995], ["Pt", "2h", 0.5, 0.5, 0.3998], ["Pt", "4i", 0, 0.5, 0.098], ["Pt", "4i", 0, 0.5, 0.2997]], "relaxed_in": "r²SCAN", "starting_structure": "a calculated one from the Alexandria database"}, "ground_state": {"method": "r²SCAN", "program": "dft", "energy_above_hull_meV_per_atom": 4}, "notes_on_the_results": {"notes": ["By their coarse meshes of k-points, the list's energies can be several meV off.", "Spins are opposed in half of the Ru–Ru pairs at 3.93 Å and in all at 5.55 Å. The spins form alternating (101) layers, 3.8 Å apart.", "This is the lowest state found from eight collinear starts. The list's distances and energies, per Ru, are from rougher runs with fewer k-points, on the structure relaxed from parallel spins. With the two compared states relaxed and with the full k-points, this state lies 58 meV per Ru below parallel spins. The list leaves out further states, from +51 up."]}}